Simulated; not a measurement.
{"formula": "SrCoO3", "space_group": "Pna2_1", "property": "Bader charges", "method": {"name": "r²SCAN+U (U = 2.3 eV on Co), with Bader's analysis of the density", "program": "our DFT code", "known_error": "In our tests on over 100 crystals, our DFT code's and VASP's mean charges of an element differed by 0.01 e in the median, and by about 0.3 e at most, in perchlorates, where our DFT code's match a calculation with all the electrons."}, "notes": ["A Bader charge is not an oxidation state: in a salt it's usually smaller, and in an alloy it also counts how the atoms share the space.", "Our own script averages the atoms' charges, and gives any maximum of the density on a bond between two like atoms of a non-metal or metalloid to those atoms.", "The remaining notes are on the crystal's structure and ground state.", "In our tests on oxides, the gap in r²SCAN with a U missed measured ones by 0.5 eV on average, and was about as often too wide as too narrow.", "r²SCAN+U can choose the wrong magnetic order, or give one to a crystal that really has none.", "With a U, an order of the d orbitals can distort a crystal far more than it really does."], "caution": "The crystal's structure or ground state is in some doubt; see the notes after the results.", "structure": {"cell": {"a": 4.849, "b": 9.239, "c": 5.43}, "sites": [["Sr", "4a", 0.2473, 0.085, 0], ["Co", "4a", 0.098, 0.7496, 0.0015], ["O", "4a", 0.1399, 0.3273, 0.2744], ["O", "4a", 0.1477, 0.0957, 0.5021], ["O", "4a", 0.159, 0.3273, 0.7287]], "relaxed_in": "r²SCAN+U (U = 2.3 eV on Co)", "starting_structure": "a guess, made by putting other elements into another crystal's structure, and relaxing or resizing it with learned potentials"}, "values": {"mean_charges_e": {"Sr": 1.67, "Co": 1.6, "O": -1.09}, "mean_basin_volumes_Å3": {"Sr": 16.3, "Co": 6.6, "O": 12.6}}, "ground_state": {"method": "r²SCAN+U", "program": "our DFT code", "energy_above_hull_meV_per_atom": 1, "magnetic_order": "antiferromagnetic", "kind_of_order_is_decided_in_this_method": false}, "notes_on_the_results": {"notes": ["The remaining notes are on the crystal's structure and ground state.", "The crystal's structure is within 0.1 Å of space group Pnma.", "The crystal's relaxation began in space group Pnma with 20 atoms in the primitive cell, and didn't keep that symmetry.", "The pattern of the opposed spins is in doubt, since the order that was lowest in rougher runs seems to lack a change of structure by which the ground state gained."]}, "run_times": {"this_property": ["Our DFT code, r²SCAN+U single point with Bader charges (40 atoms, 96 k-points, spin-polarised): 6.9 min on 16 vCPUs (AMD EPYC)."]}}